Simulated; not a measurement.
{"formula": "ScIr2SiB", "space_group": "I4mm", "property": "optical response and colour of a metal", "method": {"name": "r²SCAN", "program": "dft", "known_error": "In our tests on 21 metals, its reflectance near 633 nm missed the measured one by 4 percentage points in the median, but by 19 to 28 in copper, TiN and AuAl₂, and in an earlier test by 38 in VN."}, "notes": ["The spectrum is that of independent particles, without local fields or spin–orbit coupling. The free electrons' damping isn't calculated, but taken as 0.1 eV. The transitions between bands are smeared by 0.1 eV, and their lifetimes, which would smooth peaks and dips, are left out.", "A reflectance is a flat surface's at normal incidence, and the colour is that of its mirror reflection in daylight. They and ε are means over polarisations. The film is free-standing and has that mean ε, and the sunlight is AM1.5G. The sphere is far smaller than the wavelength, and a value for a range is a mean over photon energy.", "The lowest plasmon is taken as the first energy at which ε₁ rises through zero with an ε₂ under 2, or under 5 if that zero is sharp. The strongest peak of energy loss can lie far higher. Over 8 eV ε₁ often grazes zero, so the plasmon can be many eV wide, and another zero could have counted. Its energy hasn't been tested against measurement."], "structure": {"cell": {"a": 3.92, "c": 8.976}, "sites": [["Sc", "2a", 0, 0, 0], ["Ir", "4b", 0, 0.5, 0.2396], ["Si", "2a", 0, 0, 0.3898], ["B", "2a", 0, 0, 0.6257]], "relaxed_in": "r²SCAN", "starting_structure": "a calculated one from the Open Quantum Materials Database"}, "values": {"unscreened_plasma_energy_of_free_electrons_eV": 5.38, "least_unscreened_plasma_energy_over_polarisations_eV": 4.82, "polarisation_of_plasmon_and_onset": "along c", "lowest_plasmon_eV": 19.35, "interband_onset_eV": 0.34, "reflectance_percent": {"450 nm": 46, "550 nm": 48, "633 nm": 47, "650 nm": 47}, "permittivity_at_633_nm": {"ε1": 6.4, "ε2": 12}, "interband_ε2": {"0.5 eV": 13, "0.75 eV": 23, "1 eV": 29, "1.25 eV": 25, "1.5 eV": 8.0, "2 eV": 12, "3 eV": 13, "5 eV": 10}, "colour_CIELAB": {"L*": 75, "a*": -2, "b*": 3, "C*": 3}, "sunlight_absorbed_by_an_opaque_piece_percent": 46, "daylight_through_a_10_nm_film_percent": 32, "width_of_hyperbolic_range_eV": 0.15, "absorption_of_a_small_sphere_in_water_um2_per_um3": {"400 to 700 nm": 17, "700 to 1350 nm": 6.6}, "mean_interband_ε2_from_800_to_2500_nm": 21}, "ground_state": {"method": "r²SCAN", "program": "dft", "energy_above_hull_meV_per_atom": 34, "magnetic_order": "none"}, "notes_on_the_results": {"notes": ["The free electrons' plasma energy is 5.38 eV (4.8 across c and 6.4 along c). The plasmon is given for light polarised along c, where the crystal conducts best. That polarisation's ε₁ first rises through zero at 2.77 eV, but with an ε₂ of 5.1 that is too damped to count as a plasmon. The lowest zero that is sharp, or has little loss, is the plasmon at 19.35 eV.", "Up to 8 eV, the mean ε₂ of the transitions between bands has local peaks of 29 at 1.0 eV and 17 at 2.6 eV. For light polarised along c, the ε₂ of the transitions between bands first reaches 1 at 0.34 eV. A clear window, in which it stays under 1 just above the plasmon, is looked for only where the plasmon lies under 5 eV.", "At 633 nm, by axis, ε is 13 + 13i across c and −6.1 + 11i along c. Depending on the polarisation, it reflects 42% across c and 58% along c, a contrast of 16 points.", "Between 0.5 and 5 eV, a small sphere of it in water absorbs with its most prominent peak at 1.42 eV, where its cross-section for each volume is 10 μm² per μm³ and ε is 0.02 + 9.6i for the polarisation that absorbs most. By 5 eV that cross-section has risen further, to 42. The sphere's plasmon needs ε₁ near −3.5 and a small ε₂.", "From 1.65 eV to 1.80 eV the crystal is hyperbolic: ε₁ is negative for one polarisation and positive for another, and in both larger in size than ε₂. The loss matters least at 1.76 eV, where ε is 11 + 9.9i across c and −10 + 8.5i along c. Its lower end is set by the positive ε₁, and just beyond it ε is 8.2 + 8.3i across c. Its upper end is set by the negative ε₁, and just beyond it ε is −8.7 + 8.8i along c."]}, "run_times": {"this_property": ["r²SCAN single point with independent-particle optics (5 atoms, 864 k-points, 65 bands, k·p interpolation between the k-points): 50 s on 4 vCPUs (AMD EPYC)."]}}